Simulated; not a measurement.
{"formula": "ZrAl8C7", "space_group": "R-3m", "property": "phonon spectrum", "method": {"name": "harmonic phonons by finite displacements in r²SCAN", "program": "The DFT code for the forces and phonopy 4.13 for the interpolation, with our own scripts for the force constants and sums", "known_error": "In our tests on crystals that r²SCAN makes metals without moments, the entropy at 298 K was typically 2% from the measured one and at worst 13% too low (13 crystals), the highest optical frequency at Γ, without any longitudinal shift, typically 4% and at worst 14% (14), and the zone's boundary wasn't tested."}, "notes": ["The force constants are from frozen waves at 4 distinct wavevectors, on a superlattice that is at least 6 Å across. The softest waves were calculated again with more k-points.", "The electrons are smeared by 0.15 eV, which weakens any anomaly that comes from the Fermi surface.", "On a superlattice under 10 Å across the displacements may be off by 5% or more, since it has few of the long waves on which they rest.", "The sums over the modes are given whether or not the crystal survives to each temperature, and leave out anharmonicity, thermal expansion and the electrons' part.", "The k-points can move a metal's low modes far: in our tests a denser mesh raised one by half in one metal, and made a large imaginary one real in another.", "An instability that the Fermi surface causes between the calculated wavevectors could be missed, as could a weak one to a uniform strain.", "The Debye temperature is that of a Debye spectrum with the same mean frequency, and can lie far from the usual one, which rests on the sound waves.", "The dispersion's lines are in the reciprocal axes of the conventional cell, and run from Γ up to the wave that doubles the primitive cell. A point with * is interpolated, which is least sure for the lowest branches, and can make a real mode imaginary. On a superlattice under 10 Å across, a low mode with * can be off by half or more, as one was in our test of HfVGe.", "Wavevectors q are in the reciprocal axes of the conventional cell."], "caution": "Some of these results are doubtful; see the notes after them.", "values": {"has_imaginary_modes": false, "highest_frequency_cm-1": 877, "optical_frequencies_at_gamma_cm-1": [87, 87, 104, 104, 156, 156, 165, 188, 199, 199, 218, 218, 267, 267, 281, 281, 291, 291, 295, 342, 368, 410, 418, 424, 424, 448, 448, 505, 529, 529, 566, 574, 604, 721, 721, 721, 721, 734, 734, 734, 734, 743, 811, 837, 877], "frequencies_at_zone_boundary_cm-1": {"q = (0, 0, 3/2)": [45, 45, 57, 57, 83, 98, 116, 116, 156, 156, 195, 195, 221, 221, 236, 266, 266, 275, 282, 282, 290, 290, 350, 374, 407, 424, 424, 427, 447, 447, 497, 530, 530, 570, 583, 600, 721, 721, 721, 721, 734, 734, 734, 734, 753, 803, 838, 877], "q = (1/2, 0, 1/2)": [122, 134, 186, 202, 224, 234, 238, 246, 263, 271, 273, 281, 287, 290, 330, 345, 352, 360, 366, 366, 372, 396, 451, 455, 464, 473, 479, 494, 508, 518, 528, 571, 572, 602, 615, 662, 721, 723, 725, 725, 735, 735, 735, 741, 776, 778, 789, 789], "q = (0, 1/2, 1)": [122, 134, 185, 203, 224, 237, 238, 239, 269, 270, 274, 279, 288, 290, 333, 341, 350, 366, 366, 366, 368, 399, 449, 455, 461, 477, 479, 492, 509, 518, 528, 571, 572, 602, 616, 662, 721, 722, 725, 725, 734, 735, 735, 741, 776, 778, 789, 789]}, "dispersion_cm-1": {"(ζ, 0, 0)": {"ζ = 0": [0, 0, 0, 87, 87, 104, 104, 156, 156, 165, 188, 199, 199, 218, 218, 267, 267, 281, 281, 291, 291, 295, 342, 368, 410, 418, 424, 424, 448, 448, 505, 529, 529, 566, 574, 604, 721, 721, 721, 721, 734, 734, 734, 734, 743, 811, 837, 877], "ζ = 3/4*": [109, 132, 141, 159, 173, 183, 197, 198, 216, 236, 243, 256, 270, 282, 284, 310, 317, 325, 328, 346, 369, 380, 397, 407, 435, 440, 456, 476, 480, 511, 525, 530, 546, 547, 562, 589, 709, 725, 725, 726, 732, 732, 752, 755, 758, 779, 812, 831], "ζ = 3/2": [122, 134, 185, 203, 224, 237, 238, 239, 269, 270, 274, 279, 288, 290, 333, 341, 350, 366, 366, 366, 368, 399, 449, 455, 461, 477, 479, 492, 509, 518, 528, 571, 572, 602, 616, 662, 721, 722, 725, 725, 734, 735, 735, 741, 776, 778, 789, 789]}, "(ζ, ζ, 0)": {"ζ = 0": [0, 0, 0, 87, 87, 104, 104, 156, 156, 165, 188, 199, 199, 218, 218, 267, 267, 281, 281, 291, 291, 295, 342, 368, 410, 418, 424, 424, 448, 448, 505, 529, 529, 566, 574, 604, 721, 721, 721, 721, 734, 734, 734, 734, 743, 811, 837, 877], "ζ = 1/3*": [91, 195, 204, 204, 244, 244, 254, 264, 264, 291, 296, 304, 333, 339, 340, 349, 356, 360, 384, 384, 417, 453, 457, 458, 469, 469, 524, 524, 528, 530, 561, 561, 565, 586, 587, 587, 701, 701, 706, 706, 759, 760, 760, 760, 764, 764, 771, 771], "ζ = 1/2": [122, 134, 185, 203, 224, 237, 238, 239, 269, 270, 274, 279, 288, 290, 333, 341, 350, 366, 366, 366, 368, 399, 449, 455, 461, 477, 479, 492, 509, 518, 528, 571, 572, 602, 616, 662, 721, 722, 725, 725, 734, 735, 735, 741, 776, 778, 789, 789]}, "(0, 0, ζ)": {"ζ = 0": [0, 0, 0, 87, 87, 104, 104, 156, 156, 165, 188, 199, 199, 218, 218, 267, 267, 281, 281, 291, 291, 295, 342, 368, 410, 418, 424, 424, 448, 448, 505, 529, 529, 566, 574, 604, 721, 721, 721, 721, 734, 734, 734, 734, 743, 811, 837, 877], "ζ = 3/4*": [25, 25, 46, 74, 74, 111, 111, 134, 156, 156, 197, 197, 215, 219, 219, 266, 266, 281, 281, 287, 290, 290, 346, 371, 408, 424, 424, 424, 447, 447, 501, 529, 529, 569, 577, 602, 721, 721, 721, 721, 734, 734, 734, 734, 748, 807, 838, 877], "ζ = 3/2": [45, 45, 57, 57, 83, 98, 116, 116, 156, 156, 195, 195, 221, 221, 236, 266, 266, 275, 282, 282, 290, 290, 350, 374, 407, 424, 424, 427, 447, 447, 497, 530, 530, 570, 583, 600, 721, 721, 721, 721, 734, 734, 734, 734, 753, 803, 838, 877]}}, "density_of_states": {"bin_width_cm-1": 50, "percent_of_modes": [0, 1, 4, 5, 10, 10, 8, 8, 5, 8, 8, 6, 2, 0, 14, 9, 2, 0]}, "mean_frequency_cm-1": 457, "mean_frequency_by_element_cm-1": {"Zr": 184, "Al": 366, "C": 601}, "debye_temperature_of_the_mean_frequency_K": 877, "widest_gap_cm-1": 36, "branch_groups": [{"branches": 36, "range_cm-1": [0, 662], "kinetic_energy_percent": {"Al": 61, "C": 31}}, {"branches": 12, "range_cm-1": [698, 877], "kinetic_energy_percent": {"C": 82, "Al": 18}}], "zero_point_energy_meV_per_atom": 85.1, "vibrational_free_energy_meV_per_atom": {"50 K": 85, "100 K": 84, "200 K": 80, "298 K": 69, "600 K": 4, "1000 K": -135}, "vibrational_entropy_J_per_K_mol_atoms": {"50 K": 0.3, "100 K": 2.0, "200 K": 7.5, "298 K": 13.3, "600 K": 27.2, "1000 K": 39.0}, "isochoric_heat_capacity_J_per_K_mol_atoms": {"50 K": 1.0, "100 K": 4.6, "200 K": 12.0, "298 K": 16.7, "600 K": 22.2, "1000 K": 23.9}, "isochoric_specific_heat_at_298_K_J_per_g_K": 0.684, "mean_on_site_force_constant_N_per_m": {"Zr": 219, "Al": 254, "C": 275}, "rms_displacement_along_one_axis_at_298_K_Å": {"Zr": 0.063, "Al": 0.064, "C": 0.063}, "rms_displacement_along_one_axis_at_0_K_Å": {"Zr": 0.035, "Al": 0.045, "C": 0.052}, "rms_displacement_by_axis_at_298_K_Å": {"Zr": {"c": 0.07, "perpendicular to c": 0.059}, "Al": {"c": 0.061, "perpendicular to c": 0.066}, "C": {"c": 0.062, "perpendicular to c": 0.063}}}, "structure": {"cell": {"a": 3.343, "c": 57.824}, "sites": [["Zr", "3a", 0, 0, 0], ["Al", "6c", 0, 0, 0.1839], ["Al", "6c", 0, 0, 0.2544], ["Al", "6c", 0, 0, 0.3733], ["Al", "6c", 0, 0, 0.4438], ["C", "3b", 0, 0, 0.5], ["C", "6c", 0, 0, 0.217], ["C", "6c", 0, 0, 0.3095], ["C", "6c", 0, 0, 0.4066]], "relaxed_in": "r²SCAN", "starting_structure": "a calculated one from the Materials Cloud three-dimensional crystals database, as copied in the data set Massive Atomic Diversity"}, "ground_state": {"method": "r²SCAN", "program": "dft", "energy_above_hull_meV_per_atom": 11, "magnetic_order": "none"}, "notes_on_the_results": {"notes": ["The zone's boundary is listed only where a wave doubles the cell. The softest mode there has 47% of its kinetic energy on Zr, 36% on Al and 17% on C, and moves the atoms mostly perpendicular to c. Zr moves furthest.", "It's calculated as a metal, without LO–TO splitting, so if the real crystal has a gap, the top of each band of modes may be too low.", "The remaining notes are on the crystal's structure and ground state.", "The ground state's bands, in r²SCAN, touch or overlap only slightly, and that functional can close a real gap."]}, "run_times": {"this_property": ["r²SCAN single point (16 atoms, 392 k-points): 13 s on 4 vCPUs (Intel Xeon).", "r²SCAN single point, 69 runs: from 5 s (16 atoms, 512 k-points) to 95 s (32 atoms, 256 k-points) on 16 vCPUs, summing to 35 min.", "phonopy, phonon spectrum and thermal properties from given force constants (16 atoms): 3 s on 4 vCPUs (Intel Xeon).", "phonopy, phonon density of states from given force constants (16 atoms): 2 s on 4 vCPUs (Intel Xeon).", "phonopy, phonon dispersion from given force constants (16 atoms): 1 s on 4 vCPUs (Intel Xeon).", "Together these used 9.3 vCPU-hours."]}}